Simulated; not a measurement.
{"formula": "InSe3", "space_group": "P1", "property": "orbital make-up of the electronic states", "method": {"name": "r²SCAN+rVV10, with Löwdin's projections of the states", "program": "our DFT code", "known_error": "In our tests on 61 crystals, our DFT code and VASP agreed within 0.05 eV on a centre and 1 point on a share nine times in ten, but another choice of orbitals often changes a share by 10 to 60% of itself, and typically moves a centre by 0.1 eV, or by 0.3 for an early metal's d and 0.7 for a metal's p."}, "notes": ["Our DFT code projects the states on free atoms' orbitals, made orthogonal by Löwdin's method, and our own script averages over energy, so counts and shares are approximate.", "A shell's centre is the mean energy of the middle 80% of its filled states, over all its element's atoms, and its marks are the means around their 10% and 90% points. Its count includes its share of the bonds, so a formally empty shell has one too.", "Energies are from the valence-band top, and states are counted down to −17 eV. A shell may have gaps between its marks, so its centre is a mean and needn't be a level. Weight in a distant band can pull a mark far out, and the centre too.", "The shares of the highest filled and the lowest empty state are means over any states that are degenerate with them. Those within 0.3 eV can differ, since a flatter band nearby can outweigh that state.", "The rest of the states lies in shells that aren't named, such as most elements' outer s, or in no orbital, as between the atoms.", "These states are calculated without spin–orbit coupling, which would split In 5p and Se 4p.", "The remaining notes are on the crystal's structure and ground state.", "The gap in r²SCAN+rVV10 is typically 20 to 30% too narrow, by our tests."], "structure": {"cell": {"a": 5.787, "b": 5.901, "c": 7.24, "alpha": 90.81, "beta": 93.73, "gamma": 104.61}, "sites": [["In", "1a", 0, 0, 0], ["In", "1a", 0.3507, 0.5969, 0.7395], ["Se", "1a", 0.0076, 0.5737, 0.946], ["Se", "1a", 0.4418, 0.2486, 0.9502], ["Se", "1a", 0.4413, 0.521, 0.4055], ["Se", "1a", 0.6388, 0.0351, 0.7521], ["Se", "1a", 0.8409, 0.7524, 0.4572], ["Se", "1a", 0.8791, 0.1167, 0.316]], "relaxed_in": "r²SCAN+rVV10", "starting_structure": "a calculated one from the Alexandria database"}, "values": {"filled_shells": {"In 5s": {"electrons_per_atom": 1.1, "centre_eV": -5.91, "lower_mark_eV": -12.2, "upper_mark_eV": -2.7}, "In 5p": {"electrons_per_atom": 1.5, "centre_eV": null, "lower_mark_eV": null, "upper_mark_eV": -1.3}, "Se 4p": {"electrons_per_atom": 4.3, "centre_eV": -2.67, "lower_mark_eV": -5.8, "upper_mark_eV": -0.6}}, "shares_within_0.3_eV_of_the_valence_band_top_percent": {"Se 4p": 94, "In 5p": 3, "In 5s": 1, "the rest": 3}, "shares_within_0.3_eV_of_the_conduction_band_bottom_percent": {"Se 4p": 62, "In 5s": 17, "In 5p": 8, "the rest": 14}, "shares_of_the_highest_filled_state_percent": {"Se 4p": 94, "In 5p": 3, "In 5s": 1, "the rest": 2}, "shares_of_the_lowest_empty_state_percent": {"Se 4p": 57, "In 5s": 20, "In 5p": 8, "the rest": 15}}, "ground_state": {"method": "r²SCAN+rVV10", "program": "our DFT code", "energy_above_hull_meV_per_atom": 118, "magnetic_order": "none"}, "notes_on_the_results": {"notes": ["Part of In 5p lies far down, among the s bands, which pull its lower mark down to −13.9 eV, and can pull its centre too, which comes out at −5.41 eV, so neither is given as a value.", "The remaining notes are on the crystal's structure and ground state.", "Another structure of this formula, one from Alexandria in space group P1 too but with its atoms arranged differently, lies 56 meV per atom below the crystal."]}, "run_times": {"this_property": ["Our DFT code, r²SCAN+rVV10 single point with density of states (8 atoms, 100 k-points, 800-point k-mesh for the density of states): 68 s on 16 vCPUs (AMD EPYC)."]}}